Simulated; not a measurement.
{"formula": "BaAu2F12", "space_group": "P-43m", "property": "phonon spectrum", "method": {"name": "harmonic phonons by finite displacements in r²SCAN", "program": "Our DFT code for the forces and phonopy 4.13 for the interpolation, with our own scripts for the force constants and sums", "known_error": "In our tests of r²SCAN, 11 of 136 crystals with a measured structure had an imaginary mode, and in 7 crystals whose lowest mode was at 20i to 73i cm⁻¹, VASP's lay within 9 cm⁻¹ of it."}, "notes": ["The force constants are from frozen waves at 4 distinct wavevectors, on a superlattice that is at least 20 Å across.", "The LO–TO splitting is from Born charges and ε∞ found by perturbation theory in our DFT code with r²SCAN.", "The zone's boundary is listed only where a wave doubles the cell.", "The dispersion's lines are in the reciprocal axes of the conventional cell, and run from Γ up to the wave that doubles the primitive cell. A point with * is interpolated, which is least sure for the lowest branches, and can make a real mode imaginary. At ζ = 0 the longitudinal modes have their shift for that direction. Only the lowest and the highest modes are listed, and … stands for the rest.", "A negative frequency is an imaginary one.", "The values leave out spin–orbit coupling.", "The remaining notes are on the crystal's structure and ground state.", "A real form can lie above another if it is made at high pressure or temperature. DFT can also misrank two forms, as r²SCAN puts rutile above anatase, and hcp Co above bcc.", "In our tests on compounds of Rh, Ir, Pd, Pt or Au with oxygen or a halogen, the gap in r²SCAN was typically 30 to 50% narrower than HSE06's, which may itself be too wide.", "With spin–orbit coupling a gap in r²SCAN is usually too narrow, so it needn't be nearer the real one than the gap without."], "caution": "Some of these results are doubtful; see the notes after them.", "structure": {"cell": {"a": 10.267}, "sites": [["Ba", "1a", 0, 0, 0], ["Ba", "3d", 0.5, 0, 0], ["Au", "4e", 0.2141, 0.2141, 0.2141], ["Au", "4e", 0.7164, 0.7164, 0.7164], ["F", "12i", 0.0858, 0.0858, 0.2654], ["F", "12i", 0.1578, 0.1578, 0.6496], ["F", "12i", 0.3356, 0.3356, 0.1507], ["F", "12i", 0.4049, 0.4049, 0.7804]], "relaxed_in": "r²SCAN", "starting_structure": "a measured one from the Crystallography Open Database"}, "values": {"has_imaginary_modes": true, "most_imaginary_frequency_cm-1": -55, "most_imaginary_at": "Γ", "highest_frequency_cm-1": 681, "optical_frequencies_at_gamma_cm-1": [-55, -55, -55, -53, -44, -44, -44, -33, -33, -33, -15, -15, 18, 18, 18, 33, 33, 33, 34, 34, 39, 39, 39, 44, 44, 44, 50, 50, 50, 51, 51, 55, 55, 55, 57, 64, 64, 64, 69, 69, 69, 73, 73, 73, 76, 84, 85, 85, 85, 93, 93, 94, 94, 94, 129, 129, 129, 182, 182, 182, 182, 182, 186, 186, 186, 192, 197, 197, 197, 202, 202, 202, 202, 202, 202, 205, 205, 205, 208, 208, 214, 215, 219, 219, 219, 222, 222, 222, 222, 222, 223, 223, 223, 235, 235, 235, 239, 239, 239, 242, 244, 244, 244, 249, 249, 252, 252, 252, 255, 261, 261, 266, 266, 266, 267, 267, 267, 272, 272, 272, 273, 273, 273, 277, 277, 289, 289, 289, 305, 548, 548, 548, 549, 549, 549, 554, 554, 559, 559, 559, 566, 575, 575, 575, 583, 583, 583, 604, 604, 604, 608, 608, 612, 650, 650, 650, 652, 653, 653, 653, 654, 654, 654, 654, 654, 660, 660, 660, 661, 661, 661, 669, 669, 669, 677, 681, 681], "frequencies_at_zone_boundary_cm-1": {"X": [-54, -52, -52, -47, -42, -42, -41, -34, -33, -33, -12, 9, 14, 14, 21, 21, 27, 27, 28, 32, 36, 37, 38, 38, 38, 40, 42, 44, 45, 48, 48, 50, 53, 53, 54, 54, 59, 59, 60, 62, 62, 65, 65, 66, 69, 69, 76, 77, 78, 82, 82, 85, 92, 94, 94, 94, 106, 128, 128, 135, 182, 182, 184, 184, 185, 187, 187, 187, 191, 195, 195, 195, 199, 199, 203, 203, 203, 203, 204, 204, 205, 206, 207, 213, 217, 218, 219, 219, 221, 221, 221, 223, 223, 224, 225, 225, 234, 234, 235, 239, 239, 240, 240, 244, 244, 245, 249, 249, 253, 253, 253, 255, 263, 263, 265, 265, 267, 267, 268, 268, 272, 272, 272, 272, 273, 275, 276, 276, 289, 289, 290, 306, 548, 548, 549, 549, 551, 552, 553, 555, 559, 559, 564, 566, 575, 575, 575, 583, 583, 593, 604, 604, 604, 608, 610, 612, 650, 650, 651, 652, 653, 654, 654, 654, 654, 654, 654, 655, 660, 660, 663, 663, 667, 667, 667, 670, 672, 675, 679, 679], "M": [-51, -51, -49, -44, -41, -41, -39, -31, -31, -31, -12, 15, 26, 26, 26, 28, 29, 29, 29, 33, 33, 33, 34, 40, 40, 41, 41, 44, 45, 45, 45, 50, 54, 54, 54, 55, 56, 59, 59, 61, 65, 65, 66, 66, 71, 71, 72, 74, 75, 75, 77, 88, 90, 93, 93, 97, 97, 128, 129, 130, 183, 183, 184, 185, 186, 186, 189, 190, 191, 195, 195, 195, 197, 199, 199, 199, 202, 203, 203, 204, 205, 205, 205, 213, 218, 218, 218, 219, 222, 222, 222, 222, 223, 225, 225, 226, 233, 234, 234, 239, 240, 241, 241, 244, 245, 245, 248, 249, 254, 254, 254, 255, 264, 265, 266, 266, 266, 267, 267, 270, 272, 272, 272, 272, 273, 274, 275, 275, 289, 290, 290, 306, 546, 549, 549, 550, 551, 551, 554, 554, 561, 561, 565, 567, 575, 575, 575, 585, 587, 587, 600, 604, 605, 609, 609, 611, 650, 650, 650, 652, 653, 654, 654, 655, 655, 655, 658, 660, 660, 660, 662, 663, 667, 667, 667, 669, 672, 673, 675, 675], "R": [-49, -49, -49, -44, -44, -44, -28, -28, -28, -23, -9, -9, 24, 24, 24, 30, 30, 36, 36, 36, 38, 38, 38, 42, 42, 42, 45, 45, 46, 46, 46, 48, 48, 55, 55, 55, 59, 59, 59, 59, 62, 66, 66, 66, 66, 66, 66, 73, 73, 73, 74, 89, 89, 89, 97, 97, 97, 119, 130, 130, 183, 183, 183, 189, 189, 190, 190, 190, 193, 195, 195, 195, 197, 197, 198, 198, 198, 200, 200, 200, 206, 206, 206, 214, 218, 218, 218, 220, 223, 223, 223, 223, 223, 226, 226, 226, 232, 232, 232, 237, 242, 242, 242, 244, 244, 244, 247, 247, 255, 255, 255, 256, 266, 266, 267, 267, 267, 269, 269, 269, 271, 271, 271, 272, 272, 273, 273, 273, 290, 290, 290, 307, 549, 549, 549, 549, 549, 554, 554, 554, 564, 564, 564, 569, 575, 575, 575, 586, 586, 586, 600, 600, 608, 610, 610, 610, 650, 650, 650, 654, 654, 654, 657, 658, 658, 658, 658, 658, 660, 660, 660, 666, 666, 666, 666, 666, 670, 674, 674, 674]}, "dispersion_cm-1": {"(ζ, 0, 0)": {"ζ = 0": [-55, -55, -55, -53, -44, -44, -44, -33, -33, -33, -15, -15, 0, 0, 0, 18, 18, 20, 33, 33, 33, 34, 34, 39, 39, 39, 44, 44, 44, 50, 50, 51, 51, "…", 666, 669, 669, 677, 677, 681, 681], "ζ = 1/8*": [-55, -54, -54, -52, -43, -43, -43, -33, -33, -33, -15, -15, 4, 4, 11, 19, 19, 21, 33, 33, 33, "…", 669, 669, 676, 678, 681, 681], "ζ = 1/4*": [-55, -53, -53, -50, -43, -43, -41, -34, -34, -33, -13, -13, 9, 9, 20, 20, 21, 25, 31, 31, 32, "…", 668, 668, 675, 678, 679, 681], "ζ = 1/2": [-54, -52, -52, -47, -42, -42, -41, -34, -33, -33, -12, 9, 14, 14, 21, 21, 27, 27, 28, 32, 36, "…", 670, 672, 675, 679, 679]}, "(ζ, ζ, 0)": {"ζ = 0": [-55, -55, -55, -53, -44, -44, -44, -33, -33, -33, -15, -15, 0, 0, 0, 18, 18, 20, 33, 33, 33, 34, 34, 39, 39, 39, 44, 44, 44, 50, 50, 51, 51, "…", 666, 669, 669, 677, 677, 681, 681], "ζ = 1/8*": [-55, -54, -54, -51, -43, -43, -42, -34, -33, -32, -15, -15, 6, 9, 15, 19, "…", 669, 676, 677, 680, 681], "ζ = 1/4*": [-54, -52, -52, -48, -43, -42, -39, -35, -33, -32, -16, -12, 15, 16, 22, "…", 669, 674, 677, 677, 679], "ζ = 1/2": [-51, -51, -49, -44, -41, -41, -39, -31, -31, -31, -12, 15, 26, 26, 26, 28, 29, 29, 29, 33, 33, "…", 667, 667, 669, 672, 673, 675, 675]}, "(ζ, ζ, ζ)": {"ζ = 0": [-55, -55, -55, -53, -44, -44, -44, -33, -33, -33, -15, -15, 0, 0, 0, 18, 18, 20, 33, 33, 33, 34, 34, 39, 39, 39, 44, 44, 44, 50, 50, 51, 51, "…", 666, 669, 669, 677, 677, 681, 681], "ζ = 1/12*": [-55, -54, -54, -52, -43, -43, -43, -34, -34, -32, -15, -15, 6, 6, 12, 19, 19, 22, 32, 33, 33, 35, 35, "…", 666, 669, 669, 676, 677, 681, 681], "ζ = 1/4*": [-54, -50, -50, -46, -42, -42, -37, -34, -34, -31, -14, -14, 18, 18, 25, 25, 26, 29, 32, 32, 33, 35, 35, "…", 667, 669, 669, 672, 676, 677, 677], "ζ = 1/2": [-49, -49, -49, -43, -43, -43, -28, -28, -28, -23, -9, -9, 24, 24, 24, 30, 30, 36, 36, 36, 38, 38, 38, 42, 42, 42, 45, 45, 46, 46, 46, 48, 48, 55, 55, 55, 59, 59, 59, "…", 660, 660, 660, 666, 666, 666, 666, 666, 670, 674, 674, 674]}}, "density_of_states": {"bin_width_cm-1": 40, "percent_of_modes": [8, 14, 4, 2, 8, 15, 15, 2, 0, 0, 0, 0, 0, 5, 5, 3, 13, 0], "percent_imaginary": 6.4}, "mean_frequency_cm-1": null, "zero_point_energy_meV_per_atom": null, "vibrational_entropy_J_per_K_mol_atoms": null, "isochoric_heat_capacity_J_per_K_mol_atoms": null}, "ground_state": {"method": "r²SCAN", "program": "our DFT code", "energy_above_hull_meV_per_atom": 39, "magnetic_order": "none"}, "notes_on_the_results": {"notes": ["There are imaginary modes at 4 of the 4 wavevectors that were calculated. The lowest calculated mode is 55i cm⁻¹ at Γ. It has 98% of its kinetic energy on F. F moves furthest. So the crystal would distort at 0 K, unless zero-point motion prevents it. Heat can make such a structure stable, which harmonic phonons can't show.", "The optical frequencies at Γ are without the shift of the longitudinal modes, which takes none above the highest.", "The sums over the modes don't count as values, since they need every mode to be real. With every imaginary mode, which is 6.4% of all, taken as a real one of the same size, the sums over the zone give a mean frequency of 276 cm⁻¹, a zero-point energy of 51.4 meV per atom, and at 298 K an entropy of 31.2 and a heat capacity of 20.6 J/(K·mol of atoms). The lowest gap in the spectrum runs from 106 to 119 cm⁻¹.", "The remaining notes are on the crystal's structure and ground state.", "The crystal's relaxation moved far from the starting structure.", "Its volume ends 12% larger than in the measured structure from which it began, which is beyond the usual error.", "The crystal lies 39 meV per atom above another structure of this formula, one built by analogy with a form of BaSb₂F₁₂, in space group P1.", "The ground state's band edges weren't searched for again with spin–orbit coupling, so its gap with that may be too wide."]}, "run_times": {"this_property": ["Our DFT code, r²SCAN single point, 85 runs: from 35 s (60 atoms, 32 k-points) to 6.1 min (120 atoms, 16 k-points) on 16 vCPUs, summing to 4.3 h.", "Our DFT code, r²SCAN DFPT permittivity and Born charges with their ground state (60 atoms, 3×3×3 k-mesh, further k-points of its own for the field's response): 2.2 min on 16 vCPUs (AMD EPYC).", "phonopy, phonon spectrum and thermal properties from given force constants (60 atoms): 8 s on 4 vCPUs (AMD EPYC).", "phonopy, phonon density of states from given force constants (60 atoms): 3 s on 4 vCPUs (AMD EPYC).", "phonopy, phonon dispersion from given force constants (60 atoms): 3 s on 4 vCPUs (AMD EPYC).", "Together these used 69 vCPU-hours."]}}